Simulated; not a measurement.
{"material": "HfO2 with Ca on 3.12% of the cation sites and compensating vacancies on 1.56% of the O sites, as a (111) film at -2% biaxial strain", "series": ["Fluorite oxides with 1 Ca on cation sites and 1 anion vacancy, in a cell of 32 formula units, as a (111) film at -2% strain: the host changes", "HfO2 with 1 X on cation sites and 1 anion vacancy, in a cell of 32 formula units, as a (111) film at -2% strain: the element X changes", "HfO2 with 1 Ca on cation sites and 1 anion vacancy, in a cell of 32 formula units, as a (111) film: the strain changes", "HfO2 with n Ca on cation sites and n anion vacancies, in a cell of 32 formula units, as a (111) film at -2% strain: the number n changes"], "method": "Plane-wave PAW DFT in our DFT code, with static nuclei, in a neutral periodic cell of 32 formula units, Hf31CaO63. Structures were searched with the learned potential PET-MAD, which also proposed the steps, and relaxed on r²SCAN+rVV10's forces at the k-point (¼, ¼, ¼). Values in r²SCAN, PBEsol and LDA are each relaxed again in that functional, on its own lattice, and HSE06's are single points on the r²SCAN+rVV10 structures. Energies, gaps and charges are taken on four k-points that include Γ, after a search for lower electronic states, which also tries spin in the main method, and in the others if the gap is narrow. A gap is between the last filled and the first empty level there, a defect's included. The smooth cutoff is centred at 570 eV, or 510 eV in HSE06. The film is a bulk cell with no surfaces, whose plane is held at this strain from the same composition's stress-free polar phase (positive is tensile). It can stretch and shear out of that plane. The polar phase's long axis is a, its polar and spacer layers alternate along b, and its polar axis is c. Space groups are those of the pure oxides. The starting state was tested for a plateau by relaxing its atoms further, towards 0.001 eV/Å, and then its cell if they moved, and any fall of over 0.5 meV per formula unit was kept. The reversed states and any minimum on a route weren't tested so. The cations are in one fixed quasi-random arrangement. Coordinations are Hoppe's effective ones, with their weighted bond lengths. The dopants' and vacancies' sites aren't searched again in the reversed state, so it can differ in energy. Uniform reversal is a climbing elastic band on which the rows of anions along c are held in step, as is the ions' net shift along a and b. The atoms are otherwise free. A barrier is its top over the starting state. That top wasn't tested for a second unstable direction, so a lower way may lie beside it. The polarisation is half the charge that a reversal moves along c, by Berry phases. Those phases, and the images' and the reversed state's energies, are at (¼, ¼, ¼). The steepest slope is the field along c at which the band's own path would run downhill throughout. Nothing is relaxed in a field, so it only estimates the intrinsic coercive field. Real films switch by nuclei and moving walls, at lower fields. The free path holds no atoms, and its barrier depends on the cell's size. It was searched with PET-MAD, on which its way between the saddles rests. The other methods have only the saddle that is highest in the main one.", "known_errors": ["The checks against measurements give mean differences, for r²SCAN+rVV10 unless another method is named. Our marks were set beforehand. A value's is in brackets, and changes between compositions or stresses have to be within 50% of their size, with 80% going the right way.", "The polarisation by the tetragonal route, against spontaneous ones inferred from Y-doped HfO2 films: 12% off on 3 values (mark 20%). This met our marks.", "That polarisation, against √3 times the remanent one of (111) HfO2 films with Ce, Y or Zr: 2.1 times as large on 5 values (mark 20%); the changes are 46% off; 2 of 2 go the right way. This missed our marks. A remanent value counts only the part of a film that is polar and switches.", "The steepest slope of a uniform reversal's energy against its polarisation, on the route where it's least, against the coercive fields along c of (111) HfO2 films with Ce, Y or Zr: 7.7 times as large on 5 values (mark 50%). This missed our marks. Films switch by nuclei and moving walls.", "Barriers have no measured values. Other dopants weren't checked, nor the effects of vacancies or strain.", "VASP's r²SCAN+rVV10 differs by 4% on 22 barriers (of 74 meV per formula unit on average).", "In undoped crystals, on 24 barriers (of 106 meV per formula unit on average), the differences from the RPA are 5% for r²SCAN+rVV10, 7% for r²SCAN, 5% for PBEsol, 9% for LDA and 12% for HSE06.", "The free path is searched twice, the second time harder, and the lower sound one is kept. ", "Our DFT code warns that the Berry phases' mesh is coarse, but 2×2×4 k-points changed 15 polarisations by 0.3% at most.", "Another quasi-random arrangement of the dopants changed 48 uniform barriers by 11% on average, and 37 meV per formula unit at most."], "starting_state": {"r²SCAN+rVV10": {"a_b_c_A": [5.19, 4.988, 5.031], "angles_deg": [88.4, 88.6, 88.6], "volume_per_cation_site_A3": 32.53, "by_element": {"Ca": {"coordination": 5.9, "bond_A": 2.275, "bader_charge_e": 1.57}, "Hf": {"coordination": 6.7, "bond_A": 2.115, "bader_charge_e": 2.72}, "O": {"coordination": 3.4, "bond_A": 2.116, "bader_charge_e": -1.36}}, "mean_anion_shifts_from_fluorite_A": {"tetragonal_along_a": 0.338, "polar_along_c": 0.287, "antipolar_along_c": 0.286}, "mean_stress_in_the_plane_GPa": -8.4}, "gap_eV": {"r²SCAN+rVV10": 4.09, "HSE06": 5.26}}, "uniform_reversal": {"by the tetragonal structure": {"motion": "The threefold oxygens go back through their fluorite sites, and the same layers end polar.", "barrier_meV_per_formula_unit": {"r²SCAN+rVV10": 61.0, "r²SCAN": 57.2, "PBEsol": 55.2, "LDA": 56.7, "HSE06": 48.0}, "polarisation_uC_per_cm2": {"r²SCAN+rVV10": 52.8, "r²SCAN": 51.1, "PBEsol": 53.0, "LDA": 55.3}, "steepest_slope_as_a_field_there_and_back_MV_per_cm": {"r²SCAN+rVV10": [13.4, 10.4], "r²SCAN": [12.7, 9.3], "PBEsol": [12.9, 9.6], "LDA": [13.2, 10.3]}, "reversed_state's_energy_meV_per_formula_unit": {"r²SCAN+rVV10": 24.1, "r²SCAN": 23.0, "PBEsol": 21.7, "LDA": 22.6}, "r²SCAN+rVV10": {"tetragonal_minimum": "none, so the band may pass by other structures", "polarisation_normal_to_the_film_uC_per_cm2": 31.5, "anions'_mean_travel_against_the_cations_A": 0.557, "effective_charge_of_an_anion_over_that_travel_e": -1.96, "images": {"charge_switched_uC_per_cm2": [0.0, 6.7, 14.7, 23.5, 33.1, 46.4, 52.4, 55.4, 64.7, 77.1, 89.1, 98.6, 105.6], "energy_meV_per_formula_unit": [0.0, 7.5, 28.1, 47.0, 53.1, 49.5, 47.2, 47.6, 52.9, 61.1, 52.0, 32.9, 24.1], "largest_force_left_eV_per_A": 0.06}}, "top": {"r²SCAN+rVV10": {"a_b_c_A": [5.207, 5.032, 5.051], "angles_deg": [87.7, 88.2, 87.9], "volume_per_cation_site_A3": 33.02, "by_element": {"Ca": {"coordination": 6.4, "bond_A": 2.281, "bader_charge_e": 1.57}, "Hf": {"coordination": 6.4, "bond_A": 2.113, "bader_charge_e": 2.73}, "O": {"coordination": 3.3, "bond_A": 2.117, "bader_charge_e": -1.37}}, "mean_anion_shifts_from_fluorite_A": {"tetragonal_along_a": 0.29, "polar_along_c": -0.113, "antipolar_along_c": -0.098}, "mean_stress_in_the_plane_GPa": -5.3}, "gap_eV": {"r²SCAN+rVV10": 4.33, "HSE06": 5.47}}}, "with the layers changing roles": {"motion": "The spacer layers turn polar as the polar ones turn into spacers. Halfway is the Pbcn structure, or the tetragonal one where the antipolar shift vanishes.", "barrier_meV_per_formula_unit": {"r²SCAN+rVV10": 64.4, "r²SCAN": 57.6, "PBEsol": 59.1, "LDA": 63.6, "HSE06": 49.8}, "polarisation_uC_per_cm2": {"r²SCAN+rVV10": 53.7, "r²SCAN": 51.0, "PBEsol": 52.9, "LDA": 55.7}, "steepest_slope_as_a_field_there_and_back_MV_per_cm": {"r²SCAN+rVV10": [13.2, 9.7], "r²SCAN": [12.4, 8.6], "PBEsol": [12.2, 8.9], "LDA": [13.0, 10.0]}, "reversed_state's_energy_meV_per_formula_unit": {"r²SCAN+rVV10": 28.3, "r²SCAN": 26.7, "PBEsol": 28.1, "LDA": 31.1}, "antipolar_shift_near_halfway_A": {"r²SCAN+rVV10": 0.04, "r²SCAN": 0.04, "PBEsol": 0.03, "LDA": 0.02}, "r²SCAN+rVV10": {"polarisation_normal_to_the_film_uC_per_cm2": 32.0, "anions'_mean_travel_against_the_cations_A": 0.566, "effective_charge_of_an_anion_over_that_travel_e": -1.95, "images": {"charge_switched_uC_per_cm2": [0.0, 8.3, 16.2, 24.5, 33.6, 45.1, 57.0, 67.2, 77.5, 84.2, 91.3, 99.1, 107.3], "energy_meV_per_formula_unit": [0.0, 11.1, 31.9, 47.9, 52.9, 50.2, 48.7, 58.1, 64.6, 61.3, 50.7, 35.7, 28.3], "largest_force_left_eV_per_A": 0.08}}, "top": {"r²SCAN+rVV10": {"a_b_c_A": [5.224, 5.025, 5.063], "angles_deg": [87.7, 87.8, 87.8], "volume_per_cation_site_A3": 33.16, "by_element": {"Ca": {"coordination": 6.1, "bond_A": 2.287, "bader_charge_e": 1.58}, "Hf": {"coordination": 6.2, "bond_A": 2.107, "bader_charge_e": 2.73}, "O": {"coordination": 3.2, "bond_A": 2.112, "bader_charge_e": -1.37}}, "mean_anion_shifts_from_fluorite_A": {"tetragonal_along_a": 0.305, "polar_along_c": -0.114, "antipolar_along_c": 0.125}, "mean_stress_in_the_plane_GPa": -5.2}, "gap_eV": {"r²SCAN+rVV10": 4.37, "HSE06": 5.52}}}, "across the cation planes": {"motion": "The threefold oxygens go on through a plane of cations, by the Pbcm structure. That moves charge the opposite way to the other two routes.", "barrier_meV_per_formula_unit": {"r²SCAN+rVV10": 149.6, "r²SCAN": 162.4, "PBEsol": 149.6, "LDA": 146.0, "HSE06": 173.2}, "polarisation_uC_per_cm2": {"r²SCAN+rVV10": 64.8, "r²SCAN": 66.2, "PBEsol": 64.9, "LDA": 64.8}, "steepest_slope_as_a_field_there_and_back_MV_per_cm": {"r²SCAN+rVV10": [17.9, 20.6], "r²SCAN": [18.9, 21.3], "PBEsol": [18.6, 21.6], "LDA": [18.9, 22.3]}, "reversed_state's_energy_meV_per_formula_unit": {"r²SCAN+rVV10": 0.4, "r²SCAN": 0.7, "PBEsol": 0.4, "LDA": 0.3}, "r²SCAN+rVV10": {"polarisation_normal_to_the_film_uC_per_cm2": 38.7, "anions'_mean_travel_against_the_cations_A": 0.662, "effective_charge_of_an_anion_over_that_travel_e": -2.02, "images": {"charge_switched_uC_per_cm2": [0.0, 7.1, 17.4, 31.5, 49.4, 70.9, 86.4, 100.8, 112.9, 122.8, 129.7], "energy_meV_per_formula_unit": [0.0, 8.2, 37.2, 88.3, 135.6, 149.7, 134.8, 90.2, 39.7, 8.5, 0.4], "largest_force_left_eV_per_A": 0.06}}, "top": {"r²SCAN+rVV10": {"a_b_c_A": [5.199, 4.945, 4.992], "angles_deg": [89.4, 88.9, 89.0], "volume_per_cation_site_A3": 32.07, "by_element": {"Ca": {"coordination": 5.6, "bond_A": 2.275, "bader_charge_e": 1.57}, "Hf": {"coordination": 6.3, "bond_A": 2.108, "bader_charge_e": 2.71}, "O": {"coordination": 3.2, "bond_A": 2.102, "bader_charge_e": -1.36}}, "mean_anion_shifts_from_fluorite_A": {"tetragonal_along_a": 0.369, "polar_along_c": 0.642, "antipolar_along_c": 0.638}, "mean_stress_in_the_plane_GPa": -5.5}, "gap_eV": {"r²SCAN+rVV10": 3.76, "HSE06": 4.88}}}}, "easiest_uniform_route": {"r²SCAN+rVV10": "by the tetragonal structure", "r²SCAN": "by the tetragonal structure or with the layers changing roles (within 2 meV)", "PBEsol": "by the tetragonal structure", "LDA": "by the tetragonal structure", "HSE06": "by the tetragonal structure or with the layers changing roles (within 2 meV)"}, "lowest_free_path_found": {"search": "PET-MAD relaxed 14 paths, towards 3 reversed states. The one that was kept, by its r²SCAN+rVV10 top, began as the route across the cation planes, taken by single rows of oxygen. It has 7 high summits in PET-MAD, of which r²SCAN+rVV10 refined 2.", "barrier_meV_per_formula_unit": {"r²SCAN+rVV10": 29.3, "r²SCAN": 28.9, "PBEsol": 26.7, "LDA": 29.1, "HSE06": 27.3}, "PET-MAD": {"deepest_well_on_the_way_under_both_polar_states_meV_per_formula_unit": 19}, "r²SCAN+rVV10": {"barrier_eV_per_cell": 0.94, "barrier_over_the_lowest_uniform_one": 0.48, "rows_of_oxygen_at_the_top": {"under a fifth of the way": 6, "on their way": 2, "over four fifths of the way": 0}}, "top": {"r²SCAN+rVV10": {"a_b_c_A": [5.165, 5.013, 5.078], "angles_deg": [87.6, 88.3, 88.6], "volume_per_cation_site_A3": 32.82, "by_element": {"Ca": {"coordination": 6.1, "bond_A": 2.293, "bader_charge_e": 1.57}, "Hf": {"coordination": 6.6, "bond_A": 2.115, "bader_charge_e": 2.72}, "O": {"coordination": 3.4, "bond_A": 2.116, "bader_charge_e": -1.36}}, "mean_anion_shifts_from_fluorite_A": {"tetragonal_along_a": 0.327, "polar_along_c": 0.399, "antipolar_along_c": 0.401}, "mean_stress_in_the_plane_GPa": -5.6}, "gap_eV": {"r²SCAN+rVV10": 4.22, "HSE06": 5.39}}}, "changes": {"from": "HfO2 with Ca on 3.12% of the cation sites and compensating vacancies on 1.56% of the O sites, as a (111) film at 0% biaxial strain", "the barrier to uniform reversal by the tetragonal structure, in meV per formula unit": {"r²SCAN+rVV10": -5.8, "r²SCAN": -13.0, "PBEsol": -6.9, "LDA": -4.5, "HSE06": -14.6, "methods_agree_on_the_sign": "yes"}, "the barrier to uniform reversal with the layers changing roles, in meV per formula unit": "Not compared, as the two cases' bands pass by different structures halfway.", "the barrier to uniform reversal across the cation planes, in meV per formula unit": {"r²SCAN+rVV10": -16.7, "r²SCAN": -14.9, "PBEsol": -17.0, "LDA": -17.7, "HSE06": -19.8, "methods_agree_on_the_sign": "yes"}, "the barrier on the lowest free path found, in meV per formula unit": {"r²SCAN+rVV10": -23.6, "r²SCAN": -23.6, "PBEsol": -23.7, "LDA": -24.6, "HSE06": -23.7, "methods_agree_on_the_sign": "yes"}, "the polarisation that reverses by the tetragonal structure, in μC/cm²": {"r²SCAN+rVV10": 3.4, "r²SCAN": 3.2, "PBEsol": 3.1, "LDA": 3.2, "methods_agree_on_the_sign": "yes"}, "the polarisation that reverses across the cation planes, in μC/cm²": {"r²SCAN+rVV10": -1.8, "r²SCAN": -1.5, "PBEsol": -1.4, "LDA": -1.3, "methods_agree_on_the_sign": "yes"}}, "r²SCAN+rVV10_structure_at_the_top_by_the_tetragonal_structure": {"cell_A": [[10.41, 0.22, 0.175], [0.149, 10.061, 0.175], [0.149, 0.22, 10.099]], "fractional_positions": {"Ca": "0.9993 0.0033 0.0264", "Hf": "0.9993 0.0038 0.5206; 0.9955 0.2397 0.2680; 0.0119 0.2437 0.7785; 0.9921 0.5049 0.0243; 0.9938 0.4947 0.5110; 0.9948 0.7444 0.2683; 0.0243 0.7310 0.7616; 0.2554 0.0076 0.2741; 0.2651 0.0142 0.7873; 0.2405 0.2516 0.0296; 0.2397 0.2537 0.5261; 0.2541 0.5113 0.2796; 0.2712 0.5122 0.7863; 0.2365 0.7518 0.0326; 0.2487 0.7614 0.5241; 0.4929 0.0075 0.0274; 0.4847 0.0026 0.5270; 0.5046 0.2377 0.2785; 0.5091 0.2530 0.7754; 0.4900 0.5098 0.0310; 0.4829 0.4943 0.5197; 0.5070 0.7404 0.2826; 0.5127 0.7474 0.7700; 0.7580 0.0017 0.2789; 0.7537 0.0219 0.7683; 0.7397 0.2430 0.0291; 0.7517 0.2598 0.5272; 0.7534 0.5013 0.2816; 0.7673 0.5138 0.7815; 0.7372 0.7442 0.0353; 0.7587 0.7595 0.5320", "O": "0.1417 0.1232 0.1565; 0.1014 0.1347 0.4033; 0.1496 0.1110 0.6475; 0.1234 0.1292 0.8978; 0.0792 0.3575 0.1256; 0.1476 0.3800 0.3853; 0.0844 0.3569 0.6265; 0.1693 0.3683 0.8768; 0.1349 0.6092 0.1468; 0.1025 0.6327 0.4001; 0.1583 0.6200 0.6519; 0.1174 0.6172 0.9021; 0.1009 0.8544 0.1464; 0.1544 0.8841 0.3919; 0.0936 0.8593 0.6259; 0.1489 0.8664 0.8771; 0.3917 0.1405 0.1493; 0.3505 0.1294 0.3992; 0.3971 0.1381 0.6498; 0.3631 0.1450 0.9003; 0.3279 0.4022 0.1239; 0.3996 0.3803 0.3815; 0.3337 0.3903 0.6330; 0.4246 0.4031 0.8775; 0.3872 0.6430 0.1528; 0.3514 0.6307 0.4005; 0.4090 0.6339 0.6484; 0.3625 0.6478 0.8999; 0.3341 0.9018 0.1197; 0.4048 0.8803 0.3883; 0.3419 0.8877 0.6386; 0.4265 0.9014 0.8732; 0.6376 0.1055 0.1481; 0.6022 0.1028 0.3964; 0.6447 0.1318 0.6469; 0.6087 0.1236 0.8996; 0.5785 0.3513 0.1247; 0.6524 0.3511 0.3753; 0.5907 0.3716 0.6296; 0.6729 0.3635 0.8751; 0.6347 0.6062 0.1513; 0.6015 0.6034 0.3986; 0.6603 0.6347 0.6548; 0.6125 0.6229 0.9024; 0.5805 0.8520 0.1268; 0.6604 0.8478 0.3756; 0.6011 0.8779 0.6335; 0.6911 0.8712 0.8843; 0.8782 0.1388 0.1565; 0.8503 0.1236 0.4041; 0.9002 0.1406 0.6452; 0.8588 0.1297 0.8915; 0.8282 0.3929 0.1221; 0.8989 0.3781 0.3825; 0.8346 0.4005 0.6259; 0.9224 0.4007 0.8722; 0.8870 0.6266 0.1533; 0.8488 0.6253 0.4022; 0.9103 0.6316 0.6436; 0.8681 0.6561 0.8967; 0.8379 0.8775 0.1300; 0.9053 0.8817 0.3870; 0.8534 0.8896 0.6465"}}, "run_times": ["tighter r²SCAN+rVV10 relaxations of the phases in our DFT code, 6 runs (95 atoms): 50 to 130 s each on 8 vCPUs (AMD EPYC, Intel Xeon).", "one route's r²SCAN+rVV10 relaxations and elastic bands in our DFT code, with starts and steps from PET-MAD, 3 runs (95 atoms): 822 to 3,689 s each on 8 vCPUs (Intel Xeon).", "a search for paths with PET-MAD, and its r²SCAN+rVV10 saddles in our DFT code, 2 runs (95 atoms): 1,000 to 2,133 s each on 16 vCPUs (AMD EPYC, Intel Xeon).", "r²SCAN+rVV10 single points in our DFT code, with a search for lower electronic states and Bader charges (95 atoms): 5,660 s on 8 vCPUs (Intel Xeon).", "the phases, bands and saddle relaxed again in r²SCAN, in our DFT code, with steps from PET-MAD (95 atoms): 1,730 s on 8 vCPUs (Intel Xeon).", "tighter r²SCAN relaxations of the phases in our DFT code (95 atoms): 539 s on 8 vCPUs (Intel Xeon).", "r²SCAN single points in our DFT code, with a search for lower electronic states (95 atoms): 790 s on 8 vCPUs (Intel Xeon).", "the phases, bands and saddle relaxed again in PBEsol, in our DFT code, with steps from PET-MAD (95 atoms): 2,209 s on 8 vCPUs (Intel Xeon).", "tighter PBEsol relaxations of the phases in our DFT code (95 atoms): 547 s on 8 vCPUs (Intel Xeon).", "PBEsol single points in our DFT code, with a search for lower electronic states (95 atoms): 328 s on 8 vCPUs (Intel Xeon).", "the phases, bands and saddle relaxed again in LDA, in our DFT code, with steps from PET-MAD (95 atoms): 2,313 s on 8 vCPUs (Intel Xeon).", "tighter LDA relaxations of the phases in our DFT code (95 atoms): 205 s on 8 vCPUs (Intel Xeon).", "LDA single points in our DFT code, with a search for lower electronic states (95 atoms): 247 s on 8 vCPUs (Intel Xeon).", "HSE06 single points in our DFT code, with a search for lower electronic states (95 atoms): 2,901 s on 16 vCPUs (Intel Xeon).", "r²SCAN+rVV10 single points in our DFT code, with a search for lower electronic states and Berry phases (95 atoms): 6,535 s on 8 vCPUs (Intel Xeon).", "r²SCAN single points in our DFT code, with a search for lower electronic states and Berry phases (95 atoms): 8,329 s on 8 vCPUs (Intel Xeon).", "PBEsol single points in our DFT code, with a search for lower electronic states and Berry phases (95 atoms): 656 s on 8 vCPUs (AMD EPYC).", "LDA single points in our DFT code, with a search for lower electronic states and Berry phases (95 atoms): 523 s on 8 vCPUs (AMD EPYC)."]}